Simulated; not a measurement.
{"formula": "Ba4NpTa3O12", "space_group": "Im-3m", "property": "magnetic ground state among collinear orders", "method": {"name": "r²SCAN+U (U = 1 eV on Np)", "program": "dft", "known_error": "Our tests don't give its error for the magnetic order of a compound of Np or Pu, and it can choose the wrong order, or give one to a crystal that really has none."}, "notes": ["The moments are spins alone, and a site's is that within a sphere whose radius is about 0.4 of its atom's shortest bond.", "The values with spin–orbit coupling rest on a further run, with no atom moved and the spins started along c. All the others leave it out. A small change in an actinide's spin doesn't show that the coupling matters little.", "The moments on neptunium are the spins alone, without the orbital moment, which opposes the spin and is usually as large or larger. The real moments on neptunium, and their order, may be quite different, or they may vanish."], "caution": "Some of these results are doubtful; see the notes after them.", "values": {"magnetic_order": "antiferromagnetic", "kind_of_order_is_decided_in_this_method": true, "net_moment_μB_per_formula_unit": 0.0, "site_moments_μB": {"Np": [2.65, -2.65], "Ta": [0.15, -0.15, 0.0]}, "with_spin_orbit": {"sizes_of_spin_moments_μB": {"Np": 2.48}}, "without_it_on_the_same_k_points": {"sizes_of_spin_moments_μB": {"Np": 2.64}}, "list_of_orders": [{"order": "the ground state's order (spins opposed in half of the Np–Np pairs at 7.25 Å)", "energy_meV_per_magnetic_atom": -9.9}, {"order": "parallel spins", "energy_meV_per_magnetic_atom": 0}, {"order": "spins opposed in all of the Np–Np pairs at 7.25 Å", "energy_meV_per_magnetic_atom": 5.7}, {"order": "no moments", "energy_meV_per_magnetic_atom": 2172}]}, "structure": {"cell": {"a": 8.369}, "sites": [["Ba", "8c", 0.25, 0.25, 0.25], ["Np", "2a", 0, 0, 0], ["Ta", "6b", 0, 0.5, 0.5], ["O", "12d", 0.25, 0, 0.5], ["O", "12e", 0.2636, 0, 0]], "relaxed_in": "r²SCAN+U (U = 1 eV on Np)", "starting_structure": "a calculated one from the Alexandria database"}, "ground_state": {"method": "r²SCAN+U", "program": "dft", "energy_above_hull_meV_per_atom": 79}, "notes_on_the_results": {"notes": ["By their coarse meshes of k-points, the list's energies can be several meV off.", "Spins are opposed in half of the Np–Np pairs at 7.25 Å and in 2/3 at 8.37 Å. The spins form alternating (110) layers, 5.9 Å apart. With its spins parallel, the net moment is 3.46 μB per formula unit, which counts the spin outside the spheres too.", "This is the lowest state found from 18 collinear starts. The list's distances and energies, per Np, are from rougher runs with fewer k-points, on the structure relaxed from parallel spins. With the full k-points, and relaxed only where that promised a gain, this state lies 15.6 meV per Np below parallel spins. Relaxing this order promised next to no gain, so its structure is the one to which the parallel start relaxed.", "The electrons with a U may settle in several states, and this is the lowest that a search found in this cell. A run that starts from free atoms' orbitals, with high parallel spins, ends instead in another metallic state. That lies 11 meV per atom above the lowest state that a search of the orbitals finds, with both on a starting guess that a learned potential had relaxed and DFT hadn't.", "The ground state's Fermi level lies about 0.8 eV above a gap of about 1.5 eV, with 6 electrons between them for every 40 atoms.", "The crystal comes out as a metal with its U, which suits insulators: a U favours moments, and an order of charges or orbitals that would open a gap can be missed."]}}